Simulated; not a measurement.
{"formula": "CaGeO3", "space_group": "Pnma", "property": "the elastic constants, and the bulk, shear and Young's moduli, in a hybrid", "method": {"name": "small strains in a hybrid, starting from the crystal as relaxed in r²SCANh", "program": "dft", "run_in": "r²SCANh", "as_run": ["The DFT code strained the relaxed crystal in r²SCANh. Its stresses are corrected for a coarse k-mesh by runs of r²SCAN."], "in_general": "The crystal is strained slightly along each independent direction, in the hybrid that relaxed it and its own magnetic order. Each cell's atoms are relaxed on a coarse k-mesh, and r²SCAN's change of stress on a fine one corrects for that, except in a magnetic or correlated insulator, or where a strain nearly closes r²SCAN's gap. The moduli are Hill's means at 0 K. The DFT code relaxes the crystal and each strained cell's atoms, and gives the stresses. Our own scripts combine them and fit the constants."}, "notes": ["The DFT code strained the relaxed crystal in r²SCANh. Its stresses are corrected for a coarse k-mesh by runs of r²SCAN."], "values": {"bulk_modulus_in_GPa": 209, "shear_modulus_in_GPa": 121, "Young's_modulus_in_GPa": 304}, "structure": {"cell": {"a": 5.265, "b": 7.425, "c": 5.245}, "sites": [["Ca", "4c", 0.0332, 0.25, 0.4935], ["Ge", "4a", 0, 0, 0], ["O", "4c", 0.489, 0.25, 0.5656], ["O", "8d", 0.2156, 0.5341, 0.7148]], "relaxed_in": "r²SCANh", "starting_structure": "a calculated one from the Materials Project"}, "notes_on_the_results": {"notes": ["Elastic constants in GPa (atoms relaxed under strains of about 1%, x along a and y in the plane of a and b): C₁₁ = 358, C₁₂ = 134, C₁₃ = 117, C₂₂ = 346, C₂₃ = 154, C₃₃ = 365, C₄₄ = 140, C₅₅ = 98.3, C₆₆ = 155.", "A polycrystal, by Hill's mean: bulk modulus 209 GPa, shear modulus 121 GPa, Young's modulus 304 GPa, Poisson's ratio 0.26.", "Held at r²SCANh's lattice and not its own, and with its atoms relaxed, r²SCAN gives a bulk modulus of 209 GPa and a shear modulus of 119 GPa."]}, "run_times": {"this_calculation": ["r²SCAN relaxation in a fixed cell for the elastic constants, 7 runs (20 atoms, 96 k-points): from 8 s to 36 s (both of those: 4 steps) on 16 vCPUs, summing to 2.0 min.", "r²SCANh relaxation in a fixed cell for the elastic constants, 6 runs (20 atoms, 24 k-points): from 16 s to 51 s (both of those: 3 steps) on 16 vCPUs, summing to 2.9 min.", "r²SCAN single point for the elastic constants, 12 runs (20 atoms): from 5 s (24 k-points) to 10 s (96 k-points) on 4 vCPUs (AMD EPYC), summing to 95 s.", "Together these used 83 vCPU-minutes."]}}